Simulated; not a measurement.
{"formula": "BaBr2F8", "space_group": "I-4", "property": "lattice thermal conductivity", "of": {"temperature_K": 600}, "method": {"name": "the phonons' Boltzmann equation with three-phonon, four-phonon and isotope scattering, and wave-like tunnelling between branches, on forces from r²SCAN", "program": "The DFT code, phono3py 4.13 and FourPhonon 1.3, with our own scripts for the force constants", "known_error": "In our tests near 300 K, some in PBEsol, crystals that were too anharmonic for this method or had imaginary modes came out at 0.3 to 4 times the measured value."}, "notes": ["The crystal is taken as perfectly ordered, and any mixing of its elements on one kind of site, as in a solid solution, would usually lower the conductivity, and greatly if their masses differ widely.", "An element's sites are numbered in the order in which the structure lists them.", "Wavevectors q are in the reciprocal axes of the conventional cell. After ≡ comes the shortest equivalent one.", "The remaining notes are on the crystal's structure and ground state.", "The gap of a halide in r²SCAN is typically 25 to 35% too narrow, by our tests."], "caution": "Some of these results are doubtful; see the notes after them.", "structure": {"cell": {"a": 9.672, "c": 8.022}, "sites": [["Ba", "2a", 0, 0, 0], ["Ba", "2c", 0, 0.5, 0.25], ["Br", "8g", 0.1576, 0.2233, 0.6348], ["F", "8g", 0.0161, 0.8207, 0.7309], ["F", "8g", 0.0592, 0.775, 0.2519], ["F", "8g", 0.0848, 0.382, 0.5318], ["F", "8g", 0.1601, 0.2456, 0.0435]], "relaxed_in": "r²SCAN", "starting_structure": "a calculated one from the Materials Project"}, "values": {"conductivity_W_per_m_K": null}, "ground_state": {"method": "r²SCAN", "program": "dft", "energy_above_hull_meV_per_atom": 0, "magnetic_order": "none"}, "notes_on_the_results": {"notes": ["The conductivity isn't settled, since at 600 K the calculated widths of its phonons are on average 41.0% of their frequencies, counting none as over 100%, and we trust this perturbation theory only up to 8%. Without four-phonon scattering, whose calculated rates are unsure once they are so high, the mean width would be 19.2%. The fitted force constants give no imaginary phonon.", "The solution itself came to 0.60 W/(m K), as a mean over directions. That and the figures below may be far off, and count as no values. In our tests, crystals that were too anharmonic mostly came out at 0.4 to 0.9 times their measured conductivities, but CuI at 4 times. The force constants were fitted to the forces in 70 randomly displaced supercells, with Born charges found by perturbation theory with r²SCAN.", "By direction, the solution came to 0.68 W/(m K) in the plane of a and b, and 0.44 along c.", "The heat capacity is 2.34 MJ/(m³ K). In displacements as large as classical thermal motion's, the cubic forces are 26% of the harmonic ones. The strongest bonds set that figure, which says little of a loosely held atom. Over all the modes, most of which carry little heat, the phonons' widths are on average 41.0% of their frequencies, and would be 19.2% without four-phonon scattering. Four-phonon collisions make 58% of the scattering of those that carry the heat.", "Half of the heat is carried by phonons below 34 cm⁻¹, and nine tenths below 485, in a spectrum that reaches 574 and whose widest gap runs from 316 to 402. Half is carried by free paths of over 0.20 nm, in modes that hold 1.9% of the heat capacity. Half is carried by phonons that are faster than 1.2 km/s, and half by those that live longer than 0.18 ps. These medians follow whichever modes still carry the heat, so more scattering can raise them.", "By frequency, in steps of 100 cm⁻¹ from zero, the shares of the heat are 67, 9, 2, 1, 15 and 6%. By branch, counted from the lowest at each wavevector, the first 6 carry 18, 13, 20, 4, 2 and 1%, and the other 60 together 41%.", "These are the 8 modes with the largest shares of the heat on this mesh of 250 wavevectors, each with its number of equivalent wavevectors, its frequency, speed and lifetime, and their joint share: branch 3 at q = (1/5, 0, 0), ×4, 20 cm⁻¹, 3.0 km/s, 1.2 ps, 10.3%; branch 1 at q = (1/5, 0, 0), ×4, 8 cm⁻¹, 2.0 km/s, 1.1 ps, 4.5%; branch 1 at q = (1/5, 1/5, 0), ×4, 14 cm⁻¹, 2.3 km/s, 0.95 ps, 4.1%; branch 3 at q = (1/5, 1/5, 0), ×4, 26 cm⁻¹, 2.7 km/s, 0.55 ps, 3.4%; branch 3 at q = (1/5, 0, 1/5), ×8, 27 cm⁻¹, 2.2 km/s, 0.22 ps, 1.9%; branch 1 at q = (1/5, 0, 1/5), ×8, 11 cm⁻¹, 1.1 km/s, 0.72 ps, 1.7%; branch 2 at q = (1/5, 0, 0), ×4, 10 cm⁻¹, 1.5 km/s, 0.69 ps, 1.4%; branch 2 at q = (2/5, 0, 1/5), ×8, 23 cm⁻¹, 1.6 km/s, 0.39 ps, 1.4%. The modes nearest Γ also stand for the longer waves that the mesh misses, so their shares, and those of the lowest frequencies, depend on the mesh. The four-phonon rates are sampled at random, so the lifetime and share of a mode that is scattered mostly that way can be far off.", "It would be 9% higher without four-phonon scattering, the same with one isotope of each element, and the same by relaxation times. Tunnelling between modes gives 95% of it, or 0.57 W/(m K), which is left out of the shares of the heat above. In grains of 100 nm, whose walls scatter every phonon, it is 0.60 W/(m K), or 100% as much. That includes 0.57 W/(m K) of tunnelling, which was calculated again with the walls' scattering added to the modes' widths. Of the heat in those grains, tunnelling aside, half is carried below 36 cm⁻¹ and nine tenths below 485, and the lowest three branches carry 51%. With tunnelling, the conductivity within such a grain is 0.68 W/(m K) along a, 0.68 along b and 0.44 along c. Tunnelling isn't calculated again for the mean values without four-phonon scattering and with one isotope of each element, but is held at 0.57 W/(m K).", "By the fitted force constants, the lowest optical mode at Γ is 44 cm⁻¹, moving the atoms mostly perpendicular to c, with 61% of its kinetic energy on F (32% on F3 and 21% on F1), 23% on Br and 16% on Ba (16% on Ba1); and the lowest mode of the waves that double the cell, at the zone-boundary point q = (0, 0, 1) ≡ (1, 0, 0), is 20 cm⁻¹, with 59% of its kinetic energy on F (31% on F3 and 18% on F2) and 32% on Ba (32% on Ba2). Under 40 cm⁻¹ the fit can be off by tens of cm⁻¹, and can hide a weak instability. A mode can be low because its atoms are heavy, so these shares needn't show which atom is held most loosely.", "At 600 K its phonons are strongly damped. Heat then also shifts their frequencies, which is left out, and can change the value by a third or more.", "In its harmonic spectrum, by frozen waves, a mode at Γ or on the zone's boundary is too soft, beside the calculation's noise, to be sure of its frequency or that it's real."]}, "run_times": {"this_property": ["Drawing of randomly displaced supercells: 2 s on 4 vCPUs (AMD EPYC).", "r²SCAN single point, 64 runs: from 7 s (66 atoms, 4 k-points) to 34 s (110 atoms, 2×2×2 k-mesh) on 16 vCPUs (AMD EPYC), summing to 12 min.", "r²SCAN single point, 10 runs: from 15 s (66 atoms, 2 k-points) to 26 s (110 atoms, 1 k-point) on 4 vCPUs (AMD EPYC), summing to 3.3 min.", "r²SCAN DFPT permittivity and Born charges with their ground state (22 atoms, 3×3×3 k-mesh, further k-points of its own for the field's response): 14 s on 16 vCPUs (AMD EPYC).", "phono3py and FourPhonon, phonon Boltzmann transport with three-phonon scattering and randomly sampled four-phonon processes, after a fit of force constants to given forces (22 atoms, 250 three-phonon q-points): 5.5 min on 16 vCPUs (AMD EPYC).", "Together these used 5.0 vCPU-hours."]}}